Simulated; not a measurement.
{"formula": "BaSnS3", "space_group": "Pnma", "property": "point defect", "of": {"defect": "interstitial H"}, "method": {"name": "DD-RSH-CAM supercell at one k-point, with the atoms held where r²SCAN+rVV10 left them after a search in PBEsol, and corrected for its size", "program": "VASP 6.6.1, with our DFT code for the band gap and the permittivities, and pydefect 0.10.1 for the correction"}, "notes": ["Charges from +1 to −1 were calculated, in a supercell of 80 atoms whose images lie 11.6 Å apart. There, at one mean-value k-point, away from Γ, VASP relaxed eleven defect structures with PBEsol, and then, with r²SCAN+rVV10, the best at each charge that the defect held. A relaxation stops, often at its first step in the second functional, once it is predicted to gain under 4 meV more in the first or 8 meV in the second, and that gain is counted. One that runs out of steps may have up to 50 meV left. The size correction (after Kumagai and Oba) uses a static permittivity of 12 to 20 by axis.", "VASP then ran DD-RSH-CAM on four of the defect's structures and on the perfect cell, with the atoms held. Those are the states that were stable in r²SCAN or might become so, and the hybrid hasn't tested any other charge. The valence-band top is the perfect cell's highest level, moved by r²SCAN's step from its k-point to the true top, and the gap of 2.0 eV is DD-RSH-CAM's by our DFT code. These values leave out spin–orbit coupling, which hardly changes the ground state's gap. DD-RSH-CAM's share of exact exchange falls from 100% at short range to 15% at long range, which is the inverse of the crystal's electronic permittivity, and is half way between at 0.4 Å.", "Only its likeliest places were calculated, so a lower one may have been missed. Only the nearest neighbours are listed, so longer bonds may be left out.", "The remaining notes are on the crystal's structure and ground state.", "The gap in r²SCAN+rVV10 is typically 20 to 30% too narrow, by our tests."], "caution": "Some of these results are doubtful; see the notes after them.", "values": {"host_band_gap_eV": 2.02, "stable_charges": [1, 0, -1], "further_charges_may_be_stable": true, "transition_levels": [{"charges": "+1/0", "above_valence_band_eV": 1.92, "below_conduction_band_eV": 0.1}, {"charges": "0/-1", "above_valence_band_eV": 1.97, "below_conduction_band_eV": 0.06}]}, "structure": {"cell": {"a": 8.533, "b": 3.933, "c": 14.56}, "sites": [["Ba", "4c", 0.0775, 0.25, 0.174], ["Sn", "4c", 0.3322, 0.25, 0.9427], ["S", "4c", 0.21, 0.25, 0.7903], ["S", "4c", 0.3387, 0.25, 0.5025], ["S", "4c", 0.4719, 0.25, 0.1011]], "relaxed_in": "r²SCAN+rVV10", "starting_structure": "a calculated one from the Materials Project"}, "ground_state": {"method": "r²SCAN+rVV10", "program": "our DFT code", "energy_above_hull_meV_per_atom": 0, "magnetic_order": "none"}, "notes_on_the_results": {"notes": ["As the Fermi level rises through the gap, the defect's charge goes from +1 to 0, then −1. (+1/0) lies 1.92 eV above the valence-band top and 0.10 eV below the conduction-band bottom. (0/−1) lies 1.97 eV above the valence-band top and 0.06 eV below the conduction-band bottom.", "Counting from the valence-band top, the study from r²SCAN+rVV10's energies, in HSE06's gap of 1.7 eV, has (+1/0) at 1.54 eV. That puts (+1/0) 0.15 eV below HSE06's conduction-band bottom. That study's energy at a charge of 0 isn't plain r²SCAN's, whose self-interaction tends to spread a carrier. The trapped electron's energy is taken from its orbital, as calculated in the same structure without that carrier. Not all of that study's levels are settled.", "At a charge of +1, it has 1 S at 1.37 Å. At a charge of 0, with one unpaired electron and 38% of the atoms' spin on one Sn, it has 1 S at 1.43 Å. At a charge of −1, it has 1 S at 1.43 Å.", "No starting structure put a second electron into the first one's distortion, so a state with two may lie lower than any here, which would deepen its level or add one.", "The charge 0 is stable by only 0.03 eV, which is within this method's error, so it may not be stable at all. The level (0/−1) lies so near the conduction-band bottom that the charge −1 may not be stable."], "on_the_method": {"known_error": "This sort of defect wasn't checked systematically, but donors' levels deeper than 0.1 eV were 0.4 eV from measured ones on average, and anion vacancies' 0.2 eV."}}, "run_times": {"this_property": ["Our DFT code, r²SCAN DFPT permittivity and Born charges with their ground state (20 atoms, 48 k-points, further k-points of its own for the field's response): 30 s on 16 vCPUs (AMD EPYC).", "Our DFT code, RPA@r²SCAN dielectric matrix at one q-point with its ground state (20 atoms, 2 k-points, 2,038 empty bands, 150 eV screening cutoff): 1.7 min on 16 vCPUs (AMD EPYC).", "Our DFT code, DD-RSH-CAM single point (20 atoms, 32 k-points): 1.9 min on 32 vCPUs (Intel Xeon).", "Our DFT code, DD-RSH-CAM's screened stand-in single point with band energies (20 atoms, 32 k-points, bands at 4 k-points): 3.8 min on 32 vCPUs (Intel Xeon).", "Our DFT code, r²SCAN single point, 2 runs (20 atoms): 16 s (20 k-points) and 21 s (84 k-points) on 4 vCPUs (AMD EPYC).", "Our DFT code, r²SCAN single point with band energies, 2 runs (20 atoms, 20 k-points): 7 s (bands at 25 k-points) and 12 s (bands at 46 k-points) on 16 vCPUs (AMD EPYC).", "Our DFT code, r²SCAN single point with band energies (20 atoms, 20 k-points, bands at 7 k-points): 9 s on 4 vCPUs (AMD EPYC).", "Our DFT code, HSE06 single point with band energies (20 atoms, 32 k-points, bands at 4 k-points): 2.7 min on 32 vCPUs (AMD EPYC).", "Our DFT code, r²SCAN single point with band energies (20 atoms, 42 k-points, bands at 4 k-points): 19 s on 4 vCPUs (AMD EPYC).", "Our DFT code, r²SCAN DFPT Γ-point phonons, permittivity and Born charges with their ground state (20 atoms, 48 k-points, further k-points of its own for the field's response): 87 s on 16 vCPUs (AMD EPYC).", "pydefect, finite-size charge corrections, 19 runs: 2 to 5 s each on 4 vCPUs, summing to 49 s.", "Its runs, timed or not, include those on the perfect crystal, and the semilocal search for the defect's structures."]}}